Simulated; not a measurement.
{"formula": "C2H8N10", "space_group": "P2_1/c", "property": "orbital make-up of the electronic states", "method": {"name": "r²SCAN+rVV10, with Löwdin's projections of the states", "program": "our DFT code", "known_error": "In our tests on 61 crystals, our DFT code and VASP agreed within 0.05 eV on a centre and 1 point on a share nine times in ten, but another choice of orbitals often changes a share by 10 to 60% of itself, and typically moves a centre by 0.1 eV, or by 0.3 for an early metal's d and 0.7 for a metal's p."}, "notes": ["Our DFT code projects the states on free atoms' orbitals, made orthogonal by Löwdin's method, and our own script averages over energy, so counts and shares are approximate.", "A shell's centre is the mean energy of the middle 80% of its filled states, over all its element's atoms, and its marks are the means around their 10% and 90% points. Its count includes its share of the bonds, so a formally empty shell has one too.", "Energies are from the valence-band top, and states are counted down to −12 eV. A shell may have gaps between its marks, so its centre is a mean and needn't be a level. Weight in a distant band can pull a mark far out, and the centre too.", "The shares of the highest filled and the lowest empty state are means over any states that are degenerate with them. Those within 0.3 eV can differ, since a flatter band nearby can outweigh that state.", "The rest of the states lies in shells that aren't named, such as most elements' outer s, or in no orbital, as between the atoms.", "The remaining notes are on the crystal's structure and ground state.", "In a crystal of molecules, the gap in r²SCAN+rVV10 was typically 35 to 45% narrower than by G₀W₀ in our tests."], "caution": "Some of these results are doubtful; see the notes after them.", "values": {"filled_shells": {"C 2p": {"electrons_per_atom": 1.9, "centre_eV": -6.41, "lower_mark_eV": -9.6, "upper_mark_eV": -4.0}, "H 1s": {"electrons_per_atom": 0.5, "centre_eV": -7.51, "lower_mark_eV": -10.4, "upper_mark_eV": -5.4}, "N 2p": {"electrons_per_atom": 3.7, "centre_eV": -4.56, "lower_mark_eV": -10.4, "upper_mark_eV": -0.8}}, "shares_within_0.3_eV_of_the_valence_band_top_percent": {"N 2p": 98, "C 2p": 1, "the rest": 2}, "shares_within_0.3_eV_of_the_conduction_band_bottom_percent": {"N 2p": 71, "C 2p": 20, "H 1s": 1, "the rest": 7}, "shares_of_the_highest_filled_state_percent": {"N 2p": 98, "C 2p": 1, "the rest": 2}, "shares_of_the_lowest_empty_state_percent": {"N 2p": 72, "C 2p": 18, "H 1s": 2, "the rest": 9}}, "structure": {"cell": {"a": 3.486, "b": 20.474, "c": 10.051, "beta": 95.55}, "sites": [["C", "4e", 0.1761, 0.0225, 0.306], ["C", "4e", 0.316, 0.1275, 0.3988], ["H", "4e", 0.0541, 0.149, 0.2115], ["H", "4e", -0.0657, 0.567, 0.7596], ["H", "4e", 0.0706, 0.0422, 0.5746], ["H", "4e", 0.2901, 0.2136, 0.2969], ["H", "4e", 0.2775, -0.006, 0.1193], ["H", "4e", 0.4227, 0.0726, 0.1604], ["H", "4e", 0.5595, 0.1262, 0.5894], ["H", "4e", 0.5381, 0.2039, 0.5167], ["N", "4e", 0.0315, 0.5359, 0.8336], ["N", "4e", 0.2303, 0.064, 0.4079], ["N", "4e", 0.2354, 0.1647, 0.2904], ["N", "4e", 0.2636, 0.0333, 0.1805], ["N", "4e", 0.2694, 0.6447, 0.4692], ["N", "4e", 0.3607, 0.6024, 0.5661], ["N", "4e", 0.4825, 0.1552, 0.5099], ["N", "4e", 0.4546, 0.1967, 0.8644], ["N", "4e", 0.3842, 0.7028, 0.5123], ["N", "4e", 0.5321, 0.6346, 0.6689]], "relaxed_in": "r²SCAN+rVV10", "starting_structure": "a measured one from the Crystallography Open Database"}, "ground_state": {"method": "r²SCAN+rVV10", "program": "our DFT code", "energy_above_hull_meV_per_atom": 122, "magnetic_order": "none"}, "notes_on_the_results": {"notes": ["What a shell has below the lowest energy that is counted, as in the 2s bands of N, O and F, is left out, so its count can be short. That limit may run through a band here, so the marks and centres of H 1s and N 2p may depend on it."]}, "run_times": {"this_property": ["Our DFT code, r²SCAN+rVV10 single point with density of states (80 atoms, 63 k-points, 288-point k-mesh for the density of states): 5.3 min on 16 vCPUs (Intel Xeon)."]}}